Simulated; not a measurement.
{"formula": "Li3Cr2PaTe6", "space_group": "C2/m", "property": "orbital make-up of the electronic states", "method": {"name": "r²SCAN+rVV10, with Löwdin's projections of the states", "program": "our DFT code", "known_error": "In our tests on 61 crystals, our DFT code and VASP agreed within 0.05 eV on a centre and 1 point on a share nine times in ten, but another choice of orbitals often changes a share by 10 to 60% of itself, and typically moves a centre by 0.1 eV, or by 0.3 for an early metal's d and 0.7 for a metal's p."}, "notes": ["Our DFT code projects the states on free atoms' orbitals, made orthogonal by Löwdin's method, and our own script averages over energy, so counts and shares are approximate.", "A shell's centre is the mean energy of the middle 80% of its filled states, over all its element's atoms, and its marks are the means around their 10% and 90% points. Its count includes its share of the bonds, so a formally empty shell has one too.", "Energies are from the Fermi level, and states are counted down to −12 eV, or −17 for Cr 3d, Pa 6d, Te 5s and Te 5p. A shell may have gaps between its marks, so its centre is a mean and needn't be a level. Weight in a distant band can pull a mark far out, and the centre too.", "In reality the 5f states of Pa are much changed by spin–orbit coupling and by correlation, which are left out, so their figures are only a rough guide.", "Densities of states are of both spins, and are converged to about 5%, except beside narrow peaks and in dips. Those at the Fermi level are averaged over about 0.1 eV, so beside a steep edge they take in its tail.", "The rest of the states lies in shells that aren't named, such as most elements' outer s, or in no orbital, as between the atoms. Most metals' empty p shells aren't projected on, so their neighbours' counts and shares take in part of that weight.", "The d shell of Pa is wide enough to take in part of the neighbours' states, so its weight in the filled states and at the Fermi level can be too high.", "These states are calculated without spin–orbit coupling, which would split Te 5p.", "The remaining notes are on the crystal's structure and ground state.", "Few compounds of Pa have been made, so a missing competing phase is likelier than usual.", "A partly filled 5f shell has several states in r²SCAN, and a calculation can end in one that is up to 0.1 eV per atom above the lowest, with another gap and another ranking of the magnetic orders. In our tests, r²SCAN's volumes for metals with moments on uranium, plutonium or americium ran from 6% too small to 15% too large.", "The ground state's moments on protactinium are the spins alone, without the orbital moments that spin–orbit coupling brings. The real moments on protactinium, and their order, may be quite different, and in many such metals they vanish.", "DFT can miss strong correlation in the 5f bands of protactinium, so the real states at the Fermi level may be quite different.", "r²SCAN+rVV10 can give a metal moments that are too large, or that the real one lacks, and can choose the wrong order.", "r²SCAN puts the magnetic metals Cr, Fe and Co too low in energy beside many of their compounds, so this crystal's energy above the hull may be too high."], "caution": "The crystal's structure or ground state is in some doubt; see the notes after the results.", "values": {"filled_shells": {"Cr 3d": {"electrons_per_atom": 4.8, "centre_eV": -2.26, "lower_mark_eV": -3.9, "upper_mark_eV": -1.0}, "Pa 6d": {"electrons_per_atom": 2.7, "centre_eV": null, "lower_mark_eV": null, "upper_mark_eV": -2.0}, "Pa 5f": {"electrons_per_atom": 1.9, "centre_eV": -1.23, "lower_mark_eV": -3.3, "upper_mark_eV": -0.1}, "Te 5s": {"electrons_per_atom": 1.7, "centre_eV": -11.44, "lower_mark_eV": -12.0, "upper_mark_eV": -9.6}, "Te 5p": {"electrons_per_atom": 4.6, "centre_eV": -3.08, "lower_mark_eV": -4.7, "upper_mark_eV": -1.6}}, "states_at_the_fermi_level_per_eV_per_atom": 0.29, "mean_states_per_eV_per_atom_in_ranges_from_the_fermi_level": {"−1.5 to 0 eV": 0.27, "−0.3 to 0 eV": 0.45, "0 to 0.3 eV": 0.29, "0 to 1.5 eV": 0.93}, "shares_at_the_fermi_level_percent": {"Pa 5f": 38, "Cr 3d": 30, "Te 5p": 24, "Pa 6d": 2, "Te 5s": 2, "the rest": 4}, "states_at_the_fermi_level_per_eV_per_atom_of_its_element": {"Cr 3d": 0.53, "Pa 6d": 0.085, "Pa 5f": 1.34, "Te 5s": 0.01, "Te 5p": 0.14}}, "structure": {"cell": {"a": 7.132, "b": 12.335, "c": 7.309, "beta": 108.87}, "sites": [["Li", "2a", 0, 0, 0], ["Li", "4g", 0, 0.3395, 0], ["Cr", "4h", 0, 0.1674, 0.5], ["Pa", "2d", 0, 0.5, 0.5], ["Te", "4i", 0.2276, 0, 0.7413], ["Te", "8j", 0.2431, 0.1761, 0.2578]], "relaxed_in": "r²SCAN+rVV10", "starting_structure": "a calculated one from the Alexandria database"}, "ground_state": {"method": "r²SCAN+rVV10", "program": "our DFT code", "energy_above_hull_meV_per_atom": 31, "magnetic_order": "ferromagnetic", "kind_of_order_is_decided_in_this_method": false}, "notes_on_the_results": {"notes": ["Part of Pa 6d lies far down, among the s bands, which pull its lower mark down to −11.5 eV, and can pull its centre too, which comes out at −4.41 eV, so neither is given as a value.", "Within 1.5 eV of the Fermi level the density of states, per eV and atom and averaged over about 0.1 eV, is highest (1.67) at +1.15 eV. It stays above half of that from +0.58 to +1.43 eV. Unaveraged, it is under 0.002, as in a gap or a very light band, from about −0.98 to −0.43 eV.", "The remaining notes are on the crystal's structure and ground state.", "The magnetic order is undecided, since the lowest states are too close to rank with confidence."]}, "run_times": {"this_property": ["Our DFT code, r²SCAN+rVV10 single point with density of states (12 atoms, 180 k-points, 1,210-point k-mesh for the density of states, spin-polarised): 2.8 min on 16 vCPUs (Intel Xeon)."]}}